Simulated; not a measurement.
{"series": "La in place of the oxide's cation, in a stack of monoclinic HfO₂(001) between TaC(001) electrodes, by its depth", "what_changes": "its depth", "about": "These values are gathered from the members' own records, and the series may have further members that aren't given here. A pair of members is compared in the methods that have both. The methods disagree on it if two put it in opposite orders, each by more than any stated margin, and it's otherwise too close to tell if one is within that margin. Signs are counted likewise. A percentage is null where the mean size is within the margin. Agreement between methods doesn't show that they're right.", "quantities": [{"quantity": "the formation energy at the electrode's Fermi level, with atoms from their elements, in eV", "methods_and_checks": ["Plane-wave PAW DFT, with waves that fade out about a cutoff of 510 eV and end at 561, a shifted 2×2×1 k-mesh and 0.2 eV of Gaussian smearing, extrapolated to none. The meta-GGA r²SCAN relaxed all the atoms, and so did the screened hybrid HSE06 for a defect that was put over 3.5 Å into the oxide. The other values, with the meta-GGA LAK's and the GGA PBEsol's, are single points on r²SCAN's structures. Each functional's last run had a search for lower electronic states, and a free spin unless a note says otherwise. A hybrid gives the oxide the widest gap of these, and is the least suited to the metal. Against 10 measured barriers for electrons, in stacks with stoichiometric interfaces, HSE06 was 1.34 eV off on average (42% of their size), mostly too low. That failed our check, as it did no better between like cases than predicting no change. Against 8 measured barriers for electrons, in stacks with oxidised interfaces, HSE06 was 0.80 eV off on average (25% of their size), mostly too low. That failed our check, as it did no better between like cases than predicting no change. A defect's shift of the barrier had the measured sign in 9 of 9 cases in HSE06, as a median over sites, though 7 of those medians were under 0.1 eV. No formation energy or size of a shift was checked. The cell is neutral, so any charge on the defect comes from the electrodes, whose Fermi level sets it. Every value is for this cell's 7.5 × 10¹³ defects per cm², with no correction to a lone defect. Inside the oxide that density favours smaller charges, lowers a positive defect's levels and raises a negative one's. No value has vibrations or temperature. The electrode has drawn O outwards, so that the oxide's outer layers are rebuilt and have O vacancies of their own. "], "members": [{"member": "2.6 Å from the electrode's outer plane at interface 1, where Hf143 had five O and one C", "note": "In r²SCAN O158 has left its site, 2.2 Å from the electrode's outer plane at interface 1, for a place 2.1 Å away and 4.0 Å from the electrode's outer plane at interface 1, in the monoclinic HfO₂. So the values are of the defect together with that rearrangement. The barrier's shift is this form's, and not the defect's in general. In r²SCAN another form, in which no atom has left its site, is 0.75 eV higher, and at this cell's density shifts it by +0.08 eV instead of +0.37.", "HSE06": -0.16, "LAK": -0.47, "r²SCAN": -0.37, "PBEsol": -0.25}, {"member": "8.4 Å from the electrode's outer plane at interface 1, in the monoclinic HfO₂, where Hf209 had seven O", "note": "Its charge state is −1 in HSE06, LAK and r²SCAN.", "HSE06": 0.18, "LAK": 0.26, "r²SCAN": 0.18}], "agreement": {"margin": 0.05, "all methods": {"on_each_member's_sign": {"agree": 2, "disagree": 0}, "on_each_pair's_order": {"agree": 1, "disagree": 0}}, "LAK against HSE06": {"on_each_member's_sign": {"agree": 2, "disagree": 0}, "on_each_pair's_order": {"agree": 1, "disagree": 0}, "mean_difference": -0.115, "mean_absolute_difference_as_percent_of_the_mean_size": 114.7, "mean_absolute_difference_in_changes_between_members_as_percent_of_their_mean_size": 114.7}, "r²SCAN against HSE06": {"on_each_member's_sign": {"agree": 2, "disagree": 0}, "on_each_pair's_order": {"agree": 1, "disagree": 0}, "mean_difference": -0.105, "mean_absolute_difference_as_percent_of_the_mean_size": 61.8, "mean_absolute_difference_in_changes_between_members_as_percent_of_their_mean_size": 61.8}}}]}